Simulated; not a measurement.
{"formula": "C2H6N6O2", "space_group": "Cc", "property": "Bader charges", "method": {"name": "r²SCAN+rVV10, with Bader's analysis of the density", "program": "our DFT code", "known_error": "In our tests on over 100 crystals, our DFT code's and VASP's mean charges of an element differed by 0.01 e in the median, and by about 0.3 e at most, in perchlorates, where our DFT code's match a calculation with all the electrons."}, "notes": ["Sites are numbered by element in the order of the structure's list, and are given only where an element's atoms differ by 0.05 e or more.", "A Bader charge is not an oxidation state: in a salt it's usually smaller, and in an alloy it also counts how the atoms share the space.", "Our own script averages the atoms' charges, and gives any maximum of the density on a bond between two like atoms of a non-metal or metalloid to those atoms.", "The remaining notes are on the crystal's structure and ground state.", "In a crystal of molecules, the gap in r²SCAN+rVV10 was typically 35 to 45% narrower than by G₀W₀ in our tests."], "structure": {"cell": {"a": 3.649, "b": 16.912, "c": 8.975, "beta": 93}, "sites": [["C", "4a", 0, 0.0262, 0], ["C", "4a", 0.2194, 0.4045, 0.3334], ["H", "4a", 0.121, 0.0235, 0.5605], ["H", "4a", 0.139, 0.4253, 0.819], ["H", "4a", 0.1892, 0.3267, 0.7813], ["H", "4a", 0.2875, 0.299, 0.4658], ["H", "4a", 0.3112, 0.125, 0.2186], ["H", "4a", 0.3875, 0.1454, 0.4036], ["O", "4a", 0.0032, 0.2595, 0.2709], ["O", "4a", 0.2279, 0.1996, 0.5629], ["N", "4a", 0.0157, 0.0986, 0.0549], ["N", "4a", 0.0074, 0.3706, 0.8065], ["N", "4a", 0.0218, 0.388, 0.2035], ["N", "4a", 0.3236, 0.4791, 0.3647], ["N", "4a", 0.3392, 0.3574, 0.4475], ["N", "4a", 0.4209, 0.1851, 0.6815]], "relaxed_in": "r²SCAN+rVV10", "starting_structure": "a measured one from the Crystallography Open Database"}, "values": {"mean_charges_e": {"C": 1.31, "H": 0.45, "O": -0.6, "N": -0.69}, "charges_of_unlike_sites_e": {"C1": 1.07, "C2": 1.55, "H1": 0.15, "H2": 0.52, "H3": 0.5, "H4": 0.55, "H5": 0.51, "H6": 0.5, "N1": -0.78, "N2": -1.22, "N3": -0.61, "N4": -1.26, "N5": -0.86, "N6": 0.6}, "mean_basin_volumes_Å3": {"C": 6.6, "H": 2.9, "O": 15.2, "N": 12.8}}, "ground_state": {"method": "r²SCAN+rVV10", "program": "our DFT code", "energy_above_hull_meV_per_atom": 320, "magnetic_order": "none"}, "notes_on_the_results": {"notes": ["The remaining notes are on the crystal's structure and ground state.", "Its volume ends 6% smaller than in the measured structure from which it began. The calculation leaves out thermal and zero-point expansion."]}, "run_times": {"this_property": ["Our DFT code, r²SCAN+rVV10 single point with Bader charges (32 atoms, 160 k-points): 19 s on 16 vCPUs (AMD EPYC)."]}}